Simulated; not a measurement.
{"formula": "Tl2(IO3)3", "space_group": "P-1", "property": "elastic stiffness", "method": {"name": "r²SCAN, from the stresses under strains of about 1% with the atoms relaxed, at 0 K", "program": "dft", "known_error": "In our tests of r²SCAN on semiconductors and insulators without moments, the bulk modulus was typically 6% from the measured one (167 crystals), and the shear modulus 4%, mostly too high (57)."}, "notes": ["The constants are the independent ones, in Voigt's notation, with x along a and y in the plane of a and b.", "The first three moduli are a polycrystal's, as Hill's means of Reuss's and Voigt's bounds, and they give the sound speeds and the Debye temperature. The hydrostatic bulk modulus is a single crystal's, in the limit of zero pressure. The minimum conductivity is Cahill's estimate of what vibrations alone would carry in the same solid fully disordered, at high temperature, and isn't the crystal's.", "An elastically stable crystal can still have unstable vibrations.", "The values leave out spin–orbit coupling.", "The remaining notes are on the crystal's structure and ground state.", "The gap in r²SCAN is typically 20 to 30% too narrow, by our tests."], "values": {"bulk_modulus_GPa": 30.0, "shear_modulus_GPa": 15.6, "young_modulus_GPa": 39.8, "poisson_ratio": 0.28, "elastically_stable": true, "elastic_constants_GPa": {"C11": 52.5, "C12": 18.4, "C13": 22.8, "C22": 53.7, "C23": 16.4, "C33": 52.8, "C44": 14.4, "C55": 16.9, "C66": 15.7, "C14": 0.1, "C15": 0.5, "C16": 1.9, "C24": 2.1, "C25": -2.5, "C26": 1.9, "C34": 1.4, "C35": 2.1, "C36": 6.1, "C45": 4.6, "C46": -0.7, "C56": 0.3}, "density_g_per_cm3": 6.29, "hydrostatic_bulk_modulus_GPa": 29.6, "bulk_modulus_bounds_GPa": [29.6, 30.5], "shear_modulus_bounds_GPa": [15.0, 16.2], "universal_anisotropy_index": 0.42, "bulk_over_shear_modulus": 1.93, "young_moduli_along_x_y_z_GPa": [39.9, 44.5, 39.4], "linear_compressibilities_along_x_y_z_per_TPa": [9.96, 12.1, 11.8], "longitudinal_sound_speed_km_per_s": 2.84, "transverse_sound_speed_km_per_s": 1.57, "mean_sound_speed_km_per_s": 1.75, "debye_temperature_K": 201, "minimum_lattice_thermal_conductivity_W_per_m_K": 0.49}, "structure": {"cell": {"a": 7.129, "b": 7.147, "c": 10.664, "alpha": 87.61, "beta": 72.51, "gamma": 72.22}, "sites": [["Tl", "1a", 0, 0, 0], ["Tl", "1e", 0.5, 0.5, 0], ["Tl", "2i", 0.1652, 0.0381, 0.5979], ["I", "2i", 0.034, 0.5246, 0.8108], ["I", "2i", 0.4129, 0.4474, 0.3686], ["I", "2i", 0.4463, 0.9645, 0.1926], ["O", "2i", 0.0426, 0.5487, 0.3213], ["O", "2i", 0.081, 0.2112, 0.1817], ["O", "2i", 0.1577, 0.5466, 0.0491], ["O", "2i", 0.2859, 0.1461, 0.8118], ["O", "2i", 0.3219, 0.8375, 0.326], ["O", "2i", 0.3384, 0.5608, 0.61], ["O", "2i", 0.4145, 0.1987, 0.4112], ["O", "2i", 0.4335, 0.827, 0.0536], ["O", "2i", 0.4665, 0.6195, 0.8097]], "relaxed_in": "r²SCAN", "starting_structure": "a calculated one from the Materials Project"}, "ground_state": {"method": "r²SCAN", "program": "dft", "energy_above_hull_meV_per_atom": 0, "magnetic_order": "none"}, "run_times": {"this_property": ["r²SCAN relaxation in a fixed cell for the elastic constants, 13 runs (28 atoms, 48 k-points): from 16 s (1 step) to 66 s (8 steps) on 16 vCPUs (AMD EPYC), summing to 11 min."]}}